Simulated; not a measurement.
{"formula": "Pd2TeSe2", "space_group": "P2_1/m", "property": "plasma frequency and Fermi velocity", "method": {"name": "r²SCAN", "program": "The DFT code and BoltzTraP2 26.3.1", "known_error": "In our tests on 28 metals, its plasma frequencies missed the measured ones by 13% in the median and were mostly too high, most of all in the magnets Fe and FeSn, at 1.7 and 2.6 times the measured."}, "notes": ["BoltzTraP2 interpolated the bands from 1812 irreducible k-points. The sums over the Fermi surface are at 300 K, without spin–orbit coupling. The plasma frequency is Drude's, unscreened. All electrons are taken to have one mean free path λ, which isn't calculated. Correlations that make electrons heavier are left out."], "values": {"plasma_frequency_eV": 3.42, "rms_fermi_velocity_1e5_m_per_s": 4.67, "resistivity_times_mean_free_path_1e-16_ohm_m2": 20.8, "lowest_plasma_frequency_eV": 2.25, "highest_plasma_frequency_eV": 3.91, "resistivity_times_mean_free_path_along_best_axis_1e-16_ohm_m2": 16.1, "resistivity_times_mean_free_path_along_worst_axis_1e-16_ohm_m2": 43.2}, "structure": {"cell": {"a": 6.909, "b": 3.949, "c": 8.742, "beta": 109.01}, "sites": [["Pd", "2e", 0.0698, 0.25, 0.399], ["Pd", "2e", 0.7365, 0.25, 0.9918], ["Te", "2e", 0.0049, 0.25, 0.8323], ["Se", "2e", 0.4963, 0.25, 0.1591], ["Se", "2e", 0.7197, 0.25, 0.4495]], "relaxed_in": "r²SCAN", "starting_structure": "a calculated one from the Alexandria database"}, "ground_state": {"method": "r²SCAN", "program": "dft", "energy_above_hull_meV_per_atom": 119, "magnetic_order": "none"}, "notes_on_the_results": {"notes": ["The plasma frequency is 3.91 eV at 13° from the normal to the ab plane, 3.85 along b and 2.25 at 13° from a, with a root mean square of 3.42. On their own k-mesh, these sums have 0.46 states per eV and atom at the Fermi level.", "The resistivity times λ is 16.1 × 10⁻¹⁶ Ω m² at 16° from the normal to the ab plane, 16.9 along b and 43.2 at 16° from a, with a harmonic mean of 20.8."]}, "run_times": {"this_property": ["r²SCAN single point with band energies, 8 runs (10 atoms, 200 k-points): from 9 s (bands at 95 k-points) to 56 s (bands at 906 k-points) on 16 vCPUs, summing to 2.7 min.", "BoltzTraP2, band interpolation and Boltzmann transport, 4 runs (10 atoms, 6 bands): from 4 s (95 irreducible k-points) to 20 s (1,812 irreducible k-points) on 4 vCPUs (Intel Xeon), summing to 32 s.", "Together these used 46 vCPU-minutes."]}}